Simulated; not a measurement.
{"formula": "Yb", "space_group": "P6_3/mmc", "property": "Bader charges", "method": {"name": "r²SCAN, with Bader's analysis of the density", "program": "our DFT code", "known_error": "In our tests on over 100 crystals, our DFT code's and VASP's mean charges of an element differed by 0.01 e in the median, and by about 0.3 e at most, in perchlorates, where our DFT code's match a calculation with all the electrons."}, "notes": ["A Bader charge is not an oxidation state: in a salt it's usually smaller, and in an alloy it also counts how the atoms share the space.", "Our own script averages the atoms' charges, and gives any maximum of the density on a bond between two like atoms of a non-metal or metalloid to those atoms.", "Electrons between the atoms, as in an electride, count as an atom's unless the density has a maximum there.", "The values leave out spin–orbit coupling.", "The remaining notes are on the crystal's structure and ground state.", "A real form can lie above another if it is made at high pressure or temperature. DFT can also misrank two forms, as r²SCAN puts rutile above anatase, and hcp Co above bcc.", "r²SCAN binds trivalent Yb too weakly, by about 0.6 eV for each Yb atom beyond its usual error, and divalent YbCl₂ by 0.4, in our tests against measurement. It also puts Yb's filled 4f levels too high, which narrows the gap of a compound of divalent Yb or closes it."], "caution": "The crystal's structure or ground state is in some doubt; see the notes after the results.", "values": {"mean_charges_e": {"Yb": 0.0}, "mean_basin_volumes_Å3": {"Yb": 34.9}}, "structure": {"cell": {"a": 3.657, "c": 6.03}, "sites": [["Yb", "2c", "1/3", "2/3", 0.25]], "relaxed_in": "r²SCAN", "starting_structure": "a measured one from the Crystallography Open Database"}, "ground_state": {"method": "r²SCAN", "program": "our DFT code", "energy_above_hull_meV_per_atom": 28, "magnetic_order": "none"}, "notes_on_the_results": {"notes": ["The remaining notes are on the crystal's structure and ground state.", "Its volume ends 16% smaller than in the measured structure from which it began, which is beyond the usual error.", "The crystal lies 28 meV per atom above another structure of this formula, one from the Materials Project in space group Im-3m.", "Spin–orbit coupling takes the ground state's density of states at the Fermi level from 1.11 to 4.49 per eV per atom. So large a change may come from a sharp peak, and is then unreliable."]}, "run_times": {"this_property": ["Our DFT code, r²SCAN single point with Bader charges (2 atoms, 3,564 k-points): 21 s on 4 vCPUs (AMD EPYC)."]}}